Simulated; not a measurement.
{"formula": "Hf2Zr3Rh3", "space_group": "Immm", "property": "orbital make-up of the electronic states", "method": {"name": "r²SCAN, with Löwdin's projections of the states", "program": "our DFT code", "known_error": "In our tests on 61 crystals, our DFT code and VASP agreed within 0.05 eV on a centre and 1 point on a share nine times in ten, but another choice of orbitals often changes a share by 10 to 60% of itself, and typically moves a centre by 0.1 eV, or by 0.3 for an early metal's d and 0.7 for a metal's p."}, "notes": ["Our DFT code projects the states on free atoms' orbitals, made orthogonal by Löwdin's method, and our own script averages over energy, so counts and shares are approximate.", "A shell's centre is the mean energy of the middle 80% of its filled states, over all its element's atoms, and its marks are the means around their 10% and 90% points. Its count includes its share of the bonds, so a formally empty shell has one too.", "Energies are from the Fermi level, and states are counted down to −12 eV, or −17 for Hf 5d and Zr 4d. A shell may have gaps between its marks, so its centre is a mean and needn't be a level. Weight in a distant band can pull a mark far out, and the centre too.", "Densities of states are of both spins, and are converged to about 5%, except beside narrow peaks and in dips. Those at the Fermi level are averaged over about 0.1 eV, so beside a steep edge they take in its tail.", "The rest of the states lies in shells that aren't named, such as most elements' outer s, or in no orbital, as between the atoms. Most metals' empty p shells aren't projected on, so their neighbours' counts and shares take in part of that weight.", "These states are calculated without spin–orbit coupling, which would split Hf 5d."], "values": {"filled_shells": {"Hf 5d": {"electrons_per_atom": 3.1, "centre_eV": -2.06, "lower_mark_eV": -4.2, "upper_mark_eV": -0.4}, "Zr 4d": {"electrons_per_atom": 2.9, "centre_eV": -2.7, "lower_mark_eV": -4.6, "upper_mark_eV": -0.5}, "Rh 4d": {"electrons_per_atom": 8.3, "centre_eV": -3.28, "lower_mark_eV": -4.4, "upper_mark_eV": -1.8}}, "states_at_the_fermi_level_per_eV_per_atom": 0.9, "mean_states_per_eV_per_atom_in_ranges_from_the_fermi_level": {"−1.5 to 0 eV": 0.66, "−0.3 to 0 eV": 0.75, "0 to 0.3 eV": 1.07, "0 to 1.5 eV": 1.18}, "shares_at_the_fermi_level_percent": {"Zr 4d": 36, "Rh 4d": 27, "Hf 5d": 26, "the rest": 11}, "states_at_the_fermi_level_per_eV_per_atom_of_its_element": {"Hf 5d": 0.94, "Zr 4d": 0.86, "Rh 4d": 0.65}}, "structure": {"cell": {"a": 3.407, "b": 4.729, "c": 18.511}, "sites": [["Hf", "4i", 0, 0, 0.2383], ["Zr", "2a", 0, 0, 0], ["Zr", "4j", 0.5, 0, 0.3806], ["Rh", "2c", 0.5, 0.5, 0], ["Rh", "4j", 0.5, 0, 0.1197]], "relaxed_in": "r²SCAN", "starting_structure": "a calculated one from the Alexandria database"}, "ground_state": {"method": "r²SCAN", "program": "our DFT code", "energy_above_hull_meV_per_atom": 100, "magnetic_order": "none"}, "notes_on_the_results": {"notes": ["Within 1.5 eV of the Fermi level the density of states, per eV and atom and averaged over about 0.1 eV, is highest (1.43) at +0.90 eV. Within 1.5 eV of the Fermi level it is lowest (0.54) at −0.45 eV."]}, "run_times": {"this_property": ["Our DFT code, r²SCAN single point with density of states (8 atoms, 11×11×11 k-mesh, 20×20×20 k-mesh for the density of states): 2.1 min on 16 vCPUs (Intel Xeon)."]}}